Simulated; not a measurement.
{"formula": "BaTi4O9", "space_group": "Pmmn", "property": "point defect", "of": {"defect": "interstitial O"}, "method": {"name": "r²SCAN supercell at one k-point, searched from several starting structures in PBEsol, corrected for its size, and set against HSE06's band edges, with the energies of the states that are stable or nearly so from a larger supercell of 224 atoms", "program": "VASP 6.6.1, with our DFT code for the band edges and the permittivity, and pydefect 0.10.1 for the correction", "known_error": "This sort of defect wasn't checked systematically, but donors' levels deeper than 0.1 eV were 0.4 eV from measured ones on average, and anion vacancies' 0.6 eV; formation energies were 0.5 eV off for Schottky and Frenkel pairs, nearly all in halides, and a like calculation of neutral oxygen vacancies was 0.8 eV off; those tests had no larger supercell."}, "notes": ["Charges from 0 to −2 were calculated, in a supercell of 112 atoms whose images lie 9.9 Å apart. There, at one mean-value k-point, away from Γ, VASP relaxed 23 defect structures with PBEsol, and then, with r²SCAN, the best at each charge that the defect held. A relaxation stops, often at its first step in the second functional, once it is predicted to gain under 4 meV more in the first or 8 meV in the second, and that gain is counted. One that runs out of steps may have up to 50 meV left. The size correction (after Kumagai and Oba) uses a static permittivity of 37 to 57 by axis.", "Each charge's spin was chosen at a k-point that splits degenerate levels, and in PBEsol unless another came close there, so a higher one may be the true one. Only its likeliest places were calculated, so a lower one may have been missed. Only the nearest neighbours are listed, so longer bonds may be left out. In such a compound of Ti, HSE06's gap may be too wide as well as too narrow, and the levels' depths err with it. The edges' error also passes into the formation energies of charged states, and of those with a shallow or localised carrier.", "The remaining notes are on the crystal's structure and ground state.", "In a wide-gap oxide of Ti, V, Nb, Ta, Mo or W, the gap in r²SCAN is typically 0 to 15% below the measured edge of absorption, by our tests."], "structure": {"origin_choice": 2, "cell": {"a": 3.786, "b": 14.571, "c": 6.323}, "sites": [["Ba", "2a", 0.25, 0.25, 0.2118], ["Ti", "4e", 0.25, 0.538, 0.695], ["Ti", "4e", 0.25, 0.6284, 0.248], ["O", "2b", 0.25, 0.75, 0.1604], ["O", "4e", 0.25, 0.0104, 0.3485], ["O", "4e", 0.25, 0.0994, 0.7593], ["O", "4e", 0.25, 0.5956, 0.938], ["O", "4e", 0.25, 0.6511, 0.5431]], "relaxed_in": "r²SCAN", "starting_structure": "a calculated one from the Materials Project"}, "values": {"host_band_gap_eV": 4.43, "stable_charges": [0, -2], "further_charges_may_be_stable": true, "transition_levels": [{"charges": "0/-2", "above_valence_band_eV": 2.3, "below_conduction_band_eV": 2.14}], "formation_energy_with_fermi_level_at_valence_band_top_eV": {"0": 1.79, "-1": 4.29, "-2": 6.38}, "formation_energy_with_fermi_level_in_mid_gap_eV": 1.79, "growth_for_these_energies": {"favours_the_defect": "most", "chemical_potentials_from_elements_at_0_K_eV": {"O": -1.1}, "in_equilibrium_with": ["the phases into which the crystal would decompose, in its place", "O₂ gas at 1000 K and 1 bar"]}, "opposite_growth": {"chemical_potentials_from_elements_at_0_K_eV": {"O": -3.79}, "in_equilibrium_with": ["the phases into which the crystal would decompose, in its place", "solid Ba₂Ti₉O₂₀ from the Materials Project", "solid Ba₄Ti₁₃O₃₀ from the Materials Project", "solid Ba₃Ti₂₀O₄₀ from the Materials Project"], "adds_to_formation_energy_eV": 2.69}, "capture_of_a_carrier": {"charge_before": -1, "captures": "electron", "zero_phonon_line_eV": 2.34, "relaxation_energy_eV": 1.58, "mean_phonon_energy_meV": 65, "huang_rhys_factor": 24.2, "classical_barrier_to_nonradiative_capture_eV": 0.09, "emission_peak_if_radiative_eV": null, "emission_width_at_300_K_eV": null}}, "ground_state": {"method": "r²SCAN", "program": "our DFT code", "energy_above_hull_meV_per_atom": 9, "magnetic_order": "none"}, "notes_on_the_results": {"notes": ["Aligned by the mean electrostatic potential, HSE06's valence-band top lies 0.67 eV below r²SCAN's, and its conduction-band bottom 0.55 eV above r²SCAN's, whose gap is 3.21 eV with the supercell's settings. Unless it is said below, a deep level stays put while those edges move, so its depth changes by that edge's shift.", "With r²SCAN, VASP also relaxed the states that are stable or nearly so in a larger supercell, of 224 atoms whose images lie 14.7 Å apart, and corrected them likewise. That changed their energies by +0.01 eV at 0, +0.03 eV at −1 and +0.08 eV at −2. The results include those changes, while the structures, the relaxation that follows a capture and any other state's energy are the first cell's. Counting from the valence-band top, the first cell alone gave (0/−2) at 2.26 eV.", "The level (0/−2) takes more than one electron at once (negative U), and there the charge −1 lies 0.20 eV higher.", "At a charge of −2, it has 2 Ti at 1.89 Å, and one O atom has moved 1.1 Å away from it. At a charge of 0, it has 1 O at 1.48 Å, and one O atom has moved 0.7 Å away from it.", "These energies put the crystal 9 meV per atom above its competing phases of other formulas, which is within the functional's error, so it is taken as level with them, which narrows the chemical potentials' range or fixes them. From its element at 0 K, whatever else that would form, it costs 1.10 eV less.", "At a charge of −1 the defect can capture an electron from the conduction-band bottom, which frees 2.34 eV. The atoms then move, by 3.8 amu^½ Å in mass-weighted distance, and give 1.58 eV to phonons, so the emission peaks at 0.76 eV. Of that relaxation, 0.28 eV is the correction for the cell's size, mostly for the ions' polarisation beyond it. The motion and its forces are only those within the cell. By the forces that set off that motion, the phonons' mean energy is 65 meV, and so the Huang–Rhys factor is 24. That makes the band 0.76 eV wide at half its height in the cold, and 0.82 eV at 300 K. The two states' parabolas cross 0.09 eV up, which is the classical barrier to capture without light. Any error in HSE06's gap passes into these energies. This capture is at the level (−1/−2), 2.09 eV above the valence-band top and 2.34 eV below the conduction-band bottom. That isn't among the levels above, since the state at a charge of −1 misses being stable by 0.20 eV where it comes nearest. In that state, with one unpaired electron and 90% of the atoms' spin on two O, it has 2 Ti at 1.97 Å, 1 O at 2.00 Å and 1 Ba at 2.73 Å, and one O atom has moved 1.0 Å away from it. Stiff modes rule the phonons' mean energy, so the Huang–Rhys factor is a lower bound. By these energies so much of what the capture frees goes to phonons that it would hardly give light, so its peak and width are only for information. The electron is taken from its band's edge, though by this method it first traps itself in this crystal, by 0.24 eV, which would lower the zero-phonon line by as much. In our tests in GaN, this method's emission peaks were 0.15 to 0.9 eV too low.", "No run was made at a positive charge, since the search stops where PBEsol shows no level of the defect's own for more holes, so such a state isn't ruled out.", "O₂ is taken as no richer than at 1000 K and 1 bar, and all else is at 0 K. With the Fermi level less than 1.24 eV below the conduction-band bottom its energy is below zero, so it would form until it had pushed the Fermi level back."]}, "run_times": {"this_property": ["Our DFT code, r²SCAN single point (28 atoms, 24 k-points): 21 s on 4 vCPUs (AMD EPYC).", "Our DFT code, HSE06 single point with band energies (28 atoms, 18 k-points, bands at 8 k-points): 3.5 min on 16 vCPUs (AMD EPYC).", "Our DFT code, r²SCAN single point with band energies (28 atoms, 64 k-points, bands at 4 k-points): 36 s on 4 vCPUs (AMD EPYC).", "Our DFT code, r²SCAN DFPT Γ-point phonons, permittivity and Born charges with their ground state (28 atoms, 24 k-points, further k-points of its own for the field's response): 1.8 min on 16 vCPUs (Intel Xeon).", "pydefect, finite-size charge corrections, 24 runs: 2 to 10 s each on 4 vCPUs, summing to 83 s.", "Its runs, timed or not, include those on the perfect crystal, and any on an element, but not those behind its hull of competing phases."]}}